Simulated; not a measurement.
{"title": "HF breaking the last Si–O back bond of (*O)SiF₂(CH₃), with H₂O as the proton's relay, on α-cristobalite SiO₂(101) with 4.9 single silanols per nm²", "sort": "cleavage of the last back bond", "process": "chemical etching, by neutral molecules or atoms in a vacuum, with no ions, light or solvent", "equation": "(*O)SiF₂(CH₃) + HF(g) + H₂O(g) → *OH + H₂O(g) + SiF₃(CH₃)(g)", "notation": "A star marks an atom that is bound to the rest of the solid, a dot a dangling bond, and (g) one molecule or atom in the gas.", "surface": "α-cristobalite SiO₂(101) with 4.9 single silanols per nm². In place of one OH, a further Si atom with CH₃, F and F was bound to the surface through O.", "molecules": ["HF, hydrogen fluoride", "H₂O, water"], "series": [{"series": "A molecule breaks one of a surface atom's bonds (the etchant: HF; the surface: α-cristobalite SiO₂(101) with 4.9 single silanols per nm²; the site: 1; the bond: to *O (a back bond); the atom's end groups: F₂(CH₃); the atom's bonds to the solid: 1; the added atom: Si through O)", "what_changes": "the proton's relay", "here": "H₂O"}, {"series": "A molecule breaks one of a surface atom's bonds (the etchant: HF; the proton's relay: H₂O; the surface: α-cristobalite SiO₂(101) with 4.9 single silanols per nm²; the site: 1; the bond: to *O (a back bond); the atom's bonds to the solid: 1; the added atom: Si through O)", "what_changes": "the atom's end groups", "here": "F₂(CH₃)"}], "method": {"slab": "The slab was cut from the bulk crystal, with two sheets of tetrahedra. Its lowest layers are held at the bulk's places, and their cut bonds are capped with H. Its top was annealed with the learned potential PET-MAD-S 1.6, and r²SCAN+rVV10 then chose among several forms. For this record DFT relaxed all but the 40 held atoms of the slab's 118 (Si₃₃CH₁₈O₆₄F₂), in a periodic cell of 12.86 by 12.86 Å at 99° (1.63 nm²) that is 27.5 Å high. The cell's sides and the held atoms' places were set beforehand, with our DFT code, another plane-wave PAW code.", "dft": "Plane-wave PAW DFT in VASP 6.6.1, with a cutoff of 500 eV, the Γ point alone, Gaussian smearing of 0.01 eV and a dipole correction. Each gas is one molecule in a box, at the same cutoff. The PAW datasets are VASP's C_GW_new, F_GW_new, H_GW, O_GW_new and Si, whose projectors are applied in real space on slabs. Structures were converged on r²SCAN+rVV10's own forces, to 0.03 eV/Å unless a doubt says otherwise, by our optimiser, in which a learned potential only chooses the next point. Each energy is then a single point from a fresh start, with its total moment held at a whole number. Where a closed shell on a slab had orbitals that polarise easily, or a narrow gap, a start with opposed moments was tried too, and a triplet if that won, if the gap was narrow or, in r²SCAN+rVV10, if one atom had filled and empty levels close together. A molecule with a small gap was tried at other total moments. Other methods began from r²SCAN+rVV10's moments, and on a slab kept an open shell's total. The lowest state is given, and that search can miss a lower one. The values in HSE06-D3(BJ), rev-vdW-DF2 and RPBE are such single points on r²SCAN+rVV10's structures, and not those methods' own minima or saddles. RPBE has no dispersion term, so can put a state that dispersion binds, as it does a large adsorbed molecule, far too high. Short launches in RPBE start each run, seed its spins, and print the charges of r²SCAN+rVV10's orbitals, which they then hold still. Their energies and forces, of which VASP can warn, aren't used. HSE06's exact exchange is on VASP's coarser grid (PRECFOCK = Fast), which by an estimate puts about 1% of such cases off by 0.02 to 0.05 eV, or over 10% of a small value.", "search": "Paths were searched with the potential PET-MAD (PET-MAD-S 1.6, learned from r²SCAN without spin), with D3(BJ) added. From 1 choice of reacting atoms it relaxed 179 poses with the bonds half made, tried to climb from 32 of them to saddles, and drove the bonds from 16 other starts, and found 36 paths, repeats included. 6 of the lowest paths were then tried in DFT. The record gives one that runs downhill from the gas if there is one, and otherwise the lowest, preferring those without side reactions. Each saddle has a negative curvature in DFT, and was followed down on both sides. A lower path, or another reaction altogether, may exist. Any barrier between the gas and the path's start wasn't searched for in DFT. Beside those counts, a second search from 40 new starts, with another learned potential, offered DFT two further paths. The path that is given came from it. The lowest product was also sought by a second search, from new starts. Adsorbed forms were then sought again, by 238 relaxations on PET-MAD, this time also keeping those in which a proton passes to a base. DFT relaxed none of the new forms.", "clusters": "A value “on a cluster” is the slab's in HSE06-D3(BJ), plus the named method's less HSE06-D3(BJ)'s on CH9F3O2Si2, which is cut from each structure around the reacting atoms, with H on its 3 cut bonds. A gas is its own cluster. Those runs are PySCF's, all-electron and scalar-relativistic (X2C), with density fitting and no counterpoise correction. The functionals are in x2c-TZVPPall with added diffuse functions, and the VV10 and rVV10 terms are evaluated on densities that were converged without them. CCSD(T) is on restricted Hartree–Fock orbitals in x2c-TZVPPall, with a frozen core, and without the empty natural orbitals that MP2 and HSE06 hardly fill. MP2 adds those orbitals and the step to x2c-QZVPPall with diffuse functions, without extrapolating. Whatever the cluster leaves out, such as most of a molecule's binding by dispersion, stays the hybrid's. As a test of the cut, the change from r²SCAN+rVV10 to HSE06-D3(BJ) in the barrier differs by 0.02 eV between cluster and slab, or 3% of that value. In six steps of deposition, ωB97M-V's values on a cluster lay a mean 0.07 eV (6%) from its values on the whole slab in our DFT code, mostly binding more, and 0.19 eV (25%) for one adsorption.", "zero_point_terms": "They are harmonic, from the vibrations of 14 atoms at and around the reacting bonds, with all the others held. DFT's are from central differences of 0.03 Å, which soften the turning of an X–H, so that a free H₂'s or HF's reads up to about 200i cm⁻¹. "}, "known_errors": ["Where 17 saddles from the same search were set against experiments, mostly for small molecules on silicon and metals, r²SCAN+rVV10's energy from the gas was off by 0.38 eV on average (70% of their mean size), and too low in 16. Against seven measured activation energies of eliminations from silanes, halodisilanes and germanes in the gas, r²SCAN+rVV10 with zero-point terms was off by 0.18 eV on average (8%), and missed our mark on the changes between like reactions (0.28 eV off, or about 100% of their mean size). On those molecules ωB97M-V (7%) and CCSD(T) (5%) met our marks. The highest step of one atom's removal didn't predict the measured activation energies of eight whole etches of Si and SiO₂, and missed our mark. Three of those, all by halogens or their atoms, had a stage for which no path to a stable product was found, and the other five were off by 0.8 eV on average (about 80%). These checks, and any counts of repeated searches, are from calculations in our DFT code, another code. The quickest 26 of 28 steps that were searched afresh in both codes had the same sort of outcome, though in one a search found only a part of the path. Their r²SCAN+rVV10 barriers and other energies differed by a mean 0.018 eV (under 2%), and by at most 0.05 eV but for two reaction energies (0.13 and 0.28 eV), whose searches probably found different products. The other 2 weren't compared.", "In a random 44 steps with a whole barrier, a harder search from another seed moved that by a mean 0.04 eV (3%), and lowered no highest saddle by over 0.05 eV, but in two it found only a barrier 0.3 or 0.5 eV (5 or 48%) higher. Of eight with a partial or stray path, it lowered one by 1.05 eV (75% of those barriers' mean). Of 11 with no barrier, it gave a saddle in one. ", "Energies are electronic ones, extrapolated to no smearing, with no zero-point, thermal or entropy terms and no spin–orbit coupling. They hold for this slab and coverage, and the slab's size wasn't varied for this case.", "A lower adsorbed form may still lie nearby. "], "reacting_bonds": {"mechanism_searched": "The reacting Si atom gains F, and the O atom from which it parts gains H. The proton goes by way of H₂O, which takes it and gives up one of its own.", "site_and_mechanism": "by a relay", "bonds_to_form": ["Si112–F119", "O121–H120", "O111–H122"], "bonds_to_break": ["F119–H120", "O121–H122", "Si112–O111"]}, "outcome": "One saddle was found on the path. The step's largest rise is from the adsorbed complex to the products apart.", "values": [{"quantity": "barrier", "definition": "The energy of the saddle less that of the adsorbed complex. The path itself starts 0.22 eV above the latter, and no barrier between those two was calculated.", "eV": {"r²SCAN+rVV10": 0.87, "CCSD(T) on a cluster": 1.01, "HSE06-D3(BJ)": 1.03, "rev-vdW-DF2": 0.95, "RPBE": 1.22, "ωB97M-V on a cluster": 0.93}, "agreement": "The slab's 3 methods with dispersion span 0.16 eV, or 18% of r²SCAN+rVV10's value.", "zero_point_term_to_add_eV": {"r²SCAN+rVV10": 0.01}}, {"quantity": "saddle's energy from the gas", "definition": "The energy of the saddle less that of the reactants apart. It's negative where the saddle lies below the gas's level.", "eV": {"r²SCAN+rVV10": -0.58, "CCSD(T) on a cluster": -0.23, "HSE06-D3(BJ)": -0.34, "rev-vdW-DF2": -0.41, "RPBE": 0.37, "ωB97M-V on a cluster": -0.37}, "agreement": "The slab's 3 methods with dispersion agree on the sign, and span 0.24 eV, or 41% of r²SCAN+rVV10's value. RPBE, without dispersion, has the opposite sign to r²SCAN+rVV10.", "zero_point_term_to_add_eV": {"r²SCAN+rVV10": 0.2}}, {"quantity": "reverse barrier", "definition": "The energy of the saddle less that of the path's end.", "eV": {"r²SCAN+rVV10": 0.57, "CCSD(T) on a cluster": 0.7, "HSE06-D3(BJ)": 0.63, "rev-vdW-DF2": 0.6, "RPBE": 0.99, "ωB97M-V on a cluster": 0.61}, "agreement": "The slab's 3 methods with dispersion span 0.06 eV, or 11% of r²SCAN+rVV10's value.", "zero_point_term_to_add_eV": {"r²SCAN+rVV10": 0.01}}, {"quantity": "largest rise", "definition": "Each method's own largest rise from one state to a later one, between the reactants and the products, among the states that it calculated. In r²SCAN+rVV10 it's from the adsorbed complex to the products apart.", "eV": {"r²SCAN+rVV10": 1.4, "CCSD(T) on a cluster": 1.3, "HSE06-D3(BJ)": 1.44, "rev-vdW-DF2": 1.32, "RPBE": 1.22, "ωB97M-V on a cluster": 1.35}, "agreement": "The slab's 3 methods with dispersion span 0.12 eV, or 9% of r²SCAN+rVV10's value.", "zero_point_term_to_add_eV": {"r²SCAN+rVV10": -0.13}}, {"quantity": "adsorption energy", "definition": "The energy of the adsorbed complex less that of the reactants apart. It's negative where the gas binds, before it reacts. Only places near the reacting sites were searched.", "eV": {"r²SCAN+rVV10": -1.44, "CCSD(T) on a cluster": -1.24, "HSE06-D3(BJ)": -1.37, "rev-vdW-DF2": -1.36, "RPBE": -0.85, "ωB97M-V on a cluster": -1.3}, "agreement": "The slab's 3 methods with dispersion agree on the sign, and span 0.08 eV, or 6% of r²SCAN+rVV10's value. RPBE, without dispersion, has the same sign as r²SCAN+rVV10.", "zero_point_term_to_add_eV": {"r²SCAN+rVV10": 0.19}}, {"quantity": "reaction energy", "definition": "The energy of the products apart less that of the reactants apart. It's negative where the step releases energy. The surface after was relaxed from this path's end, and may not be in its lowest form.", "eV": {"r²SCAN+rVV10": -0.04, "CCSD(T) on a cluster": 0.06, "HSE06-D3(BJ)": 0.06, "rev-vdW-DF2": -0.04, "RPBE": -0.34, "ωB97M-V on a cluster": 0.04}, "agreement": "The slab's 3 methods with dispersion disagree on the sign, and span 0.10 eV. RPBE, without dispersion, has the same sign as r²SCAN+rVV10. CCSD(T) on a cluster has the opposite sign to r²SCAN+rVV10. ωB97M-V on a cluster has the opposite sign to r²SCAN+rVV10.", "zero_point_term_to_add_eV": {"r²SCAN+rVV10": 0.06}}, {"quantity": "reaction energy before anything leaves", "definition": "The energy of the path's end less that of the reactants apart.", "eV": {"r²SCAN+rVV10": -1.14, "CCSD(T) on a cluster": -0.93, "HSE06-D3(BJ)": -0.97, "rev-vdW-DF2": -1.01, "RPBE": -0.62, "ωB97M-V on a cluster": -0.99}, "agreement": "The slab's 3 methods with dispersion agree on the sign, and span 0.17 eV, or 15% of r²SCAN+rVV10's value. RPBE, without dispersion, has the same sign as r²SCAN+rVV10.", "zero_point_term_to_add_eV": {"r²SCAN+rVV10": 0.19}}, {"quantity": "desorption energy of what leaves", "definition": "The energy of the products apart less that of the path's end. It includes the surface's relaxation afterwards, and no barrier to it was searched for.", "eV": {"r²SCAN+rVV10": 1.1, "CCSD(T) on a cluster": 0.99, "HSE06-D3(BJ)": 1.03, "rev-vdW-DF2": 0.97, "RPBE": 0.28, "ωB97M-V on a cluster": 1.03}, "agreement": "The slab's 3 methods with dispersion agree on the sign, and span 0.13 eV, or 12% of r²SCAN+rVV10's value. RPBE, without dispersion, has the same sign as r²SCAN+rVV10.", "zero_point_term_to_add_eV": {"r²SCAN+rVV10": -0.12}}], "rate_constants": {"about": "log₁₀ of rates in s⁻¹ over one saddle at one site, by harmonic transition-state theory. Each takes its method's energies, and r²SCAN+rVV10's quantum vibrations of the atoms that the zero-point terms cover, with those under 50 cm⁻¹ raised to that. The spread is that of the methods with dispersion. It isn't the whole error, since tunnelling, other paths, anharmonic motion and the other atoms' entropy are left out. None is given where a barrier is too low for the theory, or from a molecule that the method binds by under 3kT. They haven't been checked against measurements, and aren't rates of growth or etching.", "tables": [{"of": "From the adsorbed complex over the saddle. The molecule can desorb instead, so this doesn't rank gases by how readily they react. The products lie above this saddle, so the whole step can be far slower.", "rates": [{"celsius": 25, "log10_per_second": {"r²SCAN+rVV10": -2.7, "CCSD(T) on a cluster": -5.1, "HSE06-D3(BJ)": -5.5, "rev-vdW-DF2": -4.0, "RPBE": -8.6, "ωB97M-V on a cluster": -3.7}, "spread_in_decades": 2.8}, {"celsius": 250, "log10_per_second": {"r²SCAN+rVV10": 3.7, "CCSD(T) on a cluster": 2.4, "HSE06-D3(BJ)": 2.1, "rev-vdW-DF2": 3.0, "RPBE": 0.3, "ωB97M-V on a cluster": 3.1}, "spread_in_decades": 1.6}, {"celsius": 600, "log10_per_second": {"r²SCAN+rVV10": 7.1, "CCSD(T) on a cluster": 6.3, "HSE06-D3(BJ)": 6.2, "rev-vdW-DF2": 6.7, "RPBE": 5.1, "ωB97M-V on a cluster": 6.8}, "spread_in_decades": 0.9}]}, {"of": "Backwards from the path's end over the saddle. The molecule can desorb instead, so this doesn't rank gases by how readily they react.", "rates": [{"celsius": 25, "log10_per_second": {"r²SCAN+rVV10": 1.3, "CCSD(T) on a cluster": -0.9, "HSE06-D3(BJ)": 0.3, "rev-vdW-DF2": 0.8, "RPBE": -5.9, "ωB97M-V on a cluster": 0.5}, "spread_in_decades": 2.2}, {"celsius": 250, "log10_per_second": {"r²SCAN+rVV10": 5.2, "CCSD(T) on a cluster": 4.0, "HSE06-D3(BJ)": 4.7, "rev-vdW-DF2": 5.0, "RPBE": 1.1, "ωB97M-V on a cluster": 4.8}, "spread_in_decades": 1.2}, {"celsius": 600, "log10_per_second": {"r²SCAN+rVV10": 7.3, "CCSD(T) on a cluster": 6.5, "HSE06-D3(BJ)": 7.0, "rev-vdW-DF2": 7.1, "RPBE": null, "ωB97M-V on a cluster": 7.0}, "spread_in_decades": 0.8}]}]}, "notes": ["Where two minima follow each other on the path, the saddle between them wasn't located. They can differ in conformation or in bonding.", "A separate search over sites and conformers found no product of this equation alone that lies more than 0.05 eV below this path's."], "states": {"about": "All of these are r²SCAN+rVV10's, unless a key names another method. An atom's number is its place in the cell, and a bonded neighbour is any atom within about 1.3 times the sum of the covalent radii, which at a saddle can be a mere contact. Energies count from the surface before the step, with any arriving gas far away. An imaginary wavenumber is from DFT's curvature along a direction that the optimiser's model gave, so its size is roughly a lower limit. Stiff vibrations are the harmonic ones above 1300 cm⁻¹, of the atoms around the reacting bonds alone. A slab's gap and edges are those of the whole thin slab at its k-points, surface states and underside included, so they aren't the material's own. Where a molecule has no bound empty level, its LUMO is a state of its box. The dipole is the whole cell's, and is positive where its positive end is on top. Bader's charges are from VASP's smooth valence density, in basins that critic2 found, and in tests lay up to 0.23 e from those of our DFT code (about 6% of Si's, and 10% of H's). ", "in_order": [{"state": "the surface before the step", "is": "a minimum", "lengths_Å": {"Si112–O111": 1.6}, "stiff_vibrations_per_cm": [1440, 1451, 3041, 3125, 3133], "bonded_neighbours_Å": {"O111": "Si112 1.60, Si81 1.61", "Si112": "F117 1.58, F118 1.60, O111 1.60, C113 1.82"}, "bader_charges_e": {"O111": -1.63, "Si112": 3.14}, "gap_eV": {"r²SCAN+rVV10": 6.71, "HSE06-D3(BJ)": 7.76}, "band_edges_from_the_vacuum_eV": {"r²SCAN+rVV10": {"highest_filled": -8.14, "lowest_empty": -1.44}, "HSE06-D3(BJ)": {"highest_filled": -9.05, "lowest_empty": -1.29}}, "dipole_e_Å": 0.03, "angles_deg": {"Si112–O111–Si81": 162}}, {"state": "the first arriving gas", "is": "a molecule of HF", "lengths_Å": {"F119–H120": 0.92}, "stiff_vibrations_per_cm": [4055], "bonded_neighbours_Å": {"F119": "H120 0.92", "H120": "F119 0.92"}, "bader_charges_e": {"F119": -0.77, "H120": 0.77}, "homo_lumo_gap_eV": {"r²SCAN+rVV10": 9.72, "HSE06-D3(BJ)": 10.73}}, {"state": "the second arriving gas", "is": "a molecule of H₂O", "lengths_Å": {"O121–H122": 0.96}, "stiff_vibrations_per_cm": [1629, 3778, 3882], "bonded_neighbours_Å": {"O121": "H122 0.96, H123 0.96", "H122": "O121 0.96"}, "bader_charges_e": {"O121": -1.25, "H122": 0.62}, "homo_lumo_gap_eV": {"r²SCAN+rVV10": 7.19, "HSE06-D3(BJ)": 7.95}}, {"state": "the adsorbed complex", "is": "a minimum off the path, the lowest that was found with the gas whole, which may lie at another site", "energy_eV": -1.44, "lengths_Å": {"O121–H120": 1.31, "F119–H120": 1.05, "O121–H122": 0.97, "F119–H103": 1.63, "H123–O100": 1.71}, "bonded_neighbours_Å": {"O100": "H104 0.97, Si76 1.64", "H103": "O99 0.98", "F119": "H120 1.05", "H120": "F119 1.05", "O121": "H122 0.97, H123 0.99", "H122": "O121 0.97", "H123": "O121 0.99"}, "bader_charges_e": {"O100": -1.5, "H103": 0.7, "F119": -0.81, "H120": 0.74, "O121": -1.35, "H122": 0.72, "H123": 0.7, "sum over the atoms from the gas": 0.0}, "gap_eV": {"r²SCAN+rVV10": 6.49, "HSE06-D3(BJ)": 7.57}, "dipole_e_Å": 0.0}, {"state": "the path's start", "is": "a minimum", "energy_eV": -1.22, "lengths_Å": {"Si112–F119": 3.36, "O121–H120": 1.46, "O111–H122": 2.72, "F119–H120": 1.0, "O121–H122": 0.97, "Si112–O111": 1.62}}, {"state": "intermediate 1", "is": "a minimum", "energy_eV": -0.91, "lengths_Å": {"Si112–F119": 1.98, "O121–H120": 1.25, "O111–H122": 2.64, "F119–H120": 1.09, "O121–H122": 0.97, "Si112–O111": 1.64}}, {"state": "the saddle", "is": "a saddle", "energy_eV": -0.58, "lengths_Å": {"Si112–F119": 1.64, "O121–H120": 0.96, "O111–H122": 1.05, "F119–H120": 2.1, "O121–H122": 1.45, "Si112–O111": 1.92}, "angles_deg": {"H120–F119–Si112": 128, "O111–Si112–F119": 82, "F119–H120–O121": 111, "H122–O121–H120": 105, "O121–H122–O111": 174, "Si112–O111–H122": 107}, "bonded_neighbours_Å": {"O111": "H122 1.05, Si81 1.67, Si112 1.92", "Si112": "F117 1.61, F119 1.64, F118 1.69, C113 1.84, O111 1.92", "F119": "Si112 1.64", "H120": "O121 0.96", "O121": "H120 0.96, H123 0.97", "H122": "O111 1.05"}, "bader_charges_e": {"O111": -1.54, "Si112": 3.16, "F119": -0.85, "H120": 0.68, "O121": -1.32, "H122": 0.69}, "gap_eV": {"r²SCAN+rVV10": 6.59, "HSE06-D3(BJ)": 7.64}, "dipole_e_Å": -0.15}, {"state": "the path's end", "is": "a minimum", "energy_eV": -1.14, "lengths_Å": {"Si112–F119": 1.58, "O121–H120": 0.96, "O111–H122": 0.99, "F119–H120": 2.94, "O121–H122": 1.67, "Si112–O111": 3.04}, "bonded_neighbours_Å": {"O111": "H122 0.99, Si81 1.61", "Si112": "F119 1.58, F117 1.58, F118 1.59, C113 1.82", "F119": "Si112 1.58", "H120": "O121 0.96", "O121": "H120 0.96, H123 0.97", "H122": "O111 0.99"}, "bader_charges_e": {"O111": -1.51, "Si112": 3.15, "F119": -0.84, "H120": 0.64, "O121": -1.27, "H122": 0.69}, "gap_eV": {"r²SCAN+rVV10": 6.61, "HSE06-D3(BJ)": 7.63}, "dipole_e_Å": 0.16}, {"state": "the surface after the step", "is": "a minimum", "lengths_Å": {"O111–H122": 0.96}, "stiff_vibrations_per_cm": [3784], "bonded_neighbours_Å": {"O111": "H122 0.96, Si81 1.63", "H122": "O111 0.96"}, "bader_charges_e": {"O111": -1.46, "H122": 0.67}, "gap_eV": {"r²SCAN+rVV10": 6.58, "HSE06-D3(BJ)": 7.62}, "band_edges_from_the_vacuum_eV": {"r²SCAN+rVV10": {"highest_filled": -8.08, "lowest_empty": -1.5}, "HSE06-D3(BJ)": {"highest_filled": -9.01, "lowest_empty": -1.39}}, "dipole_e_Å": 0.0}, {"state": "the first leaving gas", "is": "a molecule of H₂O", "lengths_Å": {"O121–H120": 0.96}, "stiff_vibrations_per_cm": [1631, 3773, 3876], "bonded_neighbours_Å": {"H120": "O121 0.96", "O121": "H123 0.96, H120 0.96"}, "bader_charges_e": {"H120": 0.62, "O121": -1.24}, "homo_lumo_gap_eV": {"r²SCAN+rVV10": 7.2, "HSE06-D3(BJ)": 7.96}}, {"state": "the second leaving gas", "is": "a molecule of SiCH₃F₃", "lengths_Å": {"Si112–F119": 1.58}, "stiff_vibrations_per_cm": [1441, 1444, 3042, 3126, 3132], "bonded_neighbours_Å": {"Si112": "F119 1.58, F117 1.58, F118 1.58, C113 1.82", "F119": "Si112 1.58"}, "bader_charges_e": {"Si112": 3.17, "F119": -0.84}, "homo_lumo_gap_eV": {"r²SCAN+rVV10": 8.92, "HSE06-D3(BJ)": 9.4}}]}, "structures": {"about": "Positions in Å of the reacting groups and the atoms that hold them, with the vacuum along +z. The minima and saddles are r²SCAN+rVV10's. The slab is periodic in its plane, so two bonded atoms may be printed a cell apart.", "the path's start": "Si81 5.08 12.29 12.76; O111 4.88 11.67 14.23; Si112 4.14 11.82 15.66; C113 3.45 10.28 16.32; H114 2.76 9.83 15.60; H115 4.26 9.57 16.51; H116 2.92 10.46 17.26; F117 5.20 12.46 16.66; F118 3.02 12.97 15.51; F119 6.75 9.72 15.46; H120 7.23 10.56 15.22; O121 8.02 11.73 14.87; H122 7.51 12.34 14.31; H123 8.81 11.50 14.35", "the saddle": "Si81 5.17 12.32 12.81; O111 4.99 11.75 14.37; Si112 3.97 12.10 15.96; C113 3.15 10.50 16.35; H114 3.30 9.79 15.53; H115 3.56 10.07 17.27; H116 2.07 10.62 16.48; F117 3.57 13.31 16.95; F118 2.89 12.75 14.84; F119 5.44 11.96 16.67; H120 7.02 10.70 16.11; O121 7.05 10.58 15.15; H122 5.84 11.21 14.67; H123 7.36 9.67 14.96", "the path's end": "Si81 5.05 12.29 12.78; O111 4.72 11.59 14.20; Si112 3.58 12.50 16.86; C113 3.09 10.74 16.86; H114 3.62 10.19 16.08; H115 3.33 10.30 17.83; H116 2.02 10.64 16.69; F117 3.03 13.23 18.15; F118 2.96 13.33 15.65; F119 5.14 12.72 16.86; H120 7.05 10.64 16.04; O121 6.44 10.08 15.55; H122 5.40 11.00 14.62; H123 7.00 9.45 15.07"}, "run_times": ["relaxations with the learned potential PET-MAD and D3(BJ) (118 atoms): 128 s on 8 vCPUs (AMD EPYC).", "search for the step's paths with the learned potential PET-MAD and D3(BJ) (123 atoms): 8,278 s on 16 vCPUs (AMD EPYC).", "starts for a second search with the learned potential PET-MAD and D3(BJ) (123 atoms): 427 s on 8 vCPUs (AMD EPYC).", "searches for saddles and their ends with a learned potential, and not DFT (123 atoms): 116 s on one shared H100.", "single points on a second search's paths with the learned potential PET-MAD and D3(BJ) (123 atoms): 298 s on 4 vCPUs (Intel Xeon).", "search for the lowest product with the learned potential PET-MAD and D3(BJ), 2 runs (120 to 123 atoms): 383 to 395 s each on 16 vCPUs (AMD EPYC).", "first guesses at the step's saddles with the learned potential PET-MAD and D3(BJ) (120 atoms): 400 s on 16 vCPUs (AMD EPYC).", "relaxations with a learned potential, and not DFT (112 atoms): 40 s on one shared H100.", "checks of the proposed structures with the learned potential PET-MAD and D3(BJ) (120 atoms): 79 s on 8 vCPUs (AMD EPYC).", "search for adsorbed complexes with the learned potential PET-MAD and D3(BJ), 2 runs (123 atoms): 861 to 1,028 s each on 16 vCPUs (Intel Xeon).", "single points of a molecule or a capped cluster in HSE06-D3(BJ), ωB97M-V, r²SCAN+rVV10, in a triple-zeta basis, in PySCF, 9 runs (2 to 17 atoms): 8 to 141 s each on 8 vCPUs (AMD EPYC).", "CCSD(T) of a molecule or a capped cluster in a triple-zeta basis, with MP2 in a quadruple-zeta one, in PySCF, 6 runs (2 to 12 atoms): 6 to 157 s each on 8 vCPUs (AMD EPYC).", "CCSD(T) of a molecule or a capped cluster in a triple-zeta basis, with MP2 in a quadruple-zeta one, in PySCF, 3 runs (17 atoms): 322 to 443 s each on 16 vCPUs (AMD EPYC, Intel Xeon)."]}